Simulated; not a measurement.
{"series": "Permittivity and gap: anatase TiO₂ with n times 1 Dy for Ti and 1 Ta for Ti, in the lowest arrangement found, stress-free", "what_changes": "the share", "about": "These values are gathered from the members' own records, and the series may have further members that aren't given here. A pair of members is compared in the methods that have both. The methods disagree on it if two put it in opposite orders, each by more than any stated margin, and it's otherwise too close to tell if one is within that margin. Signs are counted likewise. A percentage is null where the mean size is within the margin. Agreement between methods doesn't show that they're right.", "quantities": [{"quantity": "1000 over the mean static permittivity", "methods_and_checks": [{"for": ["n = 0"], "about": "DFT in VASP at 0 K, in small ordered cells, from structures that the learned potential PET-MAD proposed. Each functional has its own relaxations. A ferroelectric cell's permittivity is that of one frozen domain. So a dopant or strain that makes it more polar can lower it here, and yet raise it at room temperature, by bringing the Curie point nearer. No such permittivity has a check against measurements. Of the checks against measurements that bear on such cells, r²SCAN+rVV10 passed 1 and missed 2, as the members' records say."}, {"for": ["n = 1 in 16 formula units, Ti₁₄DyTaO₃₂", "n = 1 in 8 formula units, Ti₆DyTaO₁₆"], "about": "DFT in VASP at 0 K, in small ordered cells, from structures that the learned potential PET-MAD proposed. Each functional has its own relaxations. A ferroelectric cell's permittivity is that of one frozen domain. So a dopant or strain that makes it more polar can lower it here, and yet raise it at room temperature, by bringing the Curie point nearer. No such permittivity has a check against measurements. Of the checks against measurements that bear on such cells, r²SCAN+rVV10 passed 1 and missed 3, as the members' records say. It missed the check of changes with doping and alloying. A doped cell is one arrangement in one shape of cell, either of which can decide the sign of a change."}], "members": [{"member": "n = 0", "r²SCAN+rVV10": 21.0, "PBEsol": 19.3, "LDA": 22.4}, {"member": "n = 1 in 16 formula units, Ti₁₄DyTaO₃₂", "note": "By formal charges, its ions' shifts give a polarisation in µC/cm² of 2.3 in r²SCAN+rVV10, 2.6 in PBEsol and 2.6 in the LDA. Its own record lists a doubt.", "r²SCAN+rVV10": 21.3, "PBEsol": 19.9, "LDA": 16.2}, {"member": "n = 1 in 8 formula units, Ti₆DyTaO₁₆", "note": "By formal charges, its ions' shifts give a polarisation in µC/cm² of 5 in r²SCAN+rVV10, 4.9 in PBEsol and 4.9 in the LDA. Its own record lists a doubt.", "r²SCAN+rVV10": 22.1, "PBEsol": 21.2, "LDA": 15.2}], "agreement": {"margin": 0.4, "all methods": {"on_each_member's_sign": {"agree": 3, "disagree": 0}, "on_each_pair's_order": {"agree": 0, "disagree": 3}}, "PBEsol against r²SCAN+rVV10": {"on_each_member's_sign": {"agree": 3, "disagree": 0}, "on_each_pair's_order": {"agree": 2, "disagree": 0, "too_close_to_tell": 1}, "mean_difference": -1.33, "mean_absolute_difference_as_percent_of_the_mean_size": 6.2, "mean_absolute_difference_in_changes_between_members_as_percent_of_their_mean_size": 72.7}, "LDA against r²SCAN+rVV10": {"on_each_member's_sign": {"agree": 3, "disagree": 0}, "on_each_pair's_order": {"agree": 0, "disagree": 2, "too_close_to_tell": 1}, "mean_difference": -3.53, "mean_absolute_difference_as_percent_of_the_mean_size": 20.8, "mean_absolute_difference_in_changes_between_members_as_percent_of_their_mean_size": 754.5}}}, {"quantity": "the permittivity between fields of ±1 MV/cm along the most polarisable axis", "methods_and_checks": [{"for": ["n = 0"], "about": "DFT in VASP at 0 K, in small ordered cells, from structures that the learned potential PET-MAD proposed. Each functional has its own relaxations. Of the checks against measurements that bear on such cells, r²SCAN+rVV10 passed none and missed 1, as the members' records say."}, {"for": ["n = 1 in 16 formula units, Ti₁₄DyTaO₃₂", "n = 1 in 8 formula units, Ti₆DyTaO₁₆"], "about": "DFT in VASP at 0 K, in small ordered cells, from structures that the learned potential PET-MAD proposed. Each functional has its own relaxations. Of the checks against measurements that bear on such cells, r²SCAN+rVV10 passed none and missed 1, as the members' records say. A doped cell is one arrangement in one shape of cell, either of which can decide the sign of a change."}], "members": [{"member": "n = 0", "r²SCAN+rVV10": 57.3, "PBEsol": 62.6, "LDA": 53.1}, {"member": "n = 1 in 16 formula units, Ti₁₄DyTaO₃₂", "note": "The field switches it in r²SCAN+rVV10 and PBEsol. Its own record lists a doubt.", "r²SCAN+rVV10": 79.6, "PBEsol": 85.3, "LDA": 68.7}, {"member": "n = 1 in 8 formula units, Ti₆DyTaO₁₆", "note": "The field switches it in r²SCAN+rVV10 and PBEsol. Its own record lists a doubt.", "r²SCAN+rVV10": 97.3, "PBEsol": 104.0, "LDA": 78.3}], "agreement": {"margin": 2.3, "all methods": {"on_each_member's_sign": {"agree": 3, "disagree": 0}, "on_each_pair's_order": {"agree": 3, "disagree": 0}}, "PBEsol against r²SCAN+rVV10": {"on_each_member's_sign": {"agree": 3, "disagree": 0}, "on_each_pair's_order": {"agree": 3, "disagree": 0}, "mean_difference": 5.9, "mean_absolute_difference_as_percent_of_the_mean_size": 7.6, "mean_absolute_difference_in_changes_between_members_as_percent_of_their_mean_size": 3.5}, "LDA against r²SCAN+rVV10": {"on_each_member's_sign": {"agree": 3, "disagree": 0}, "on_each_pair's_order": {"agree": 3, "disagree": 0}, "mean_difference": -11.4, "mean_absolute_difference_as_percent_of_the_mean_size": 14.6, "mean_absolute_difference_in_changes_between_members_as_percent_of_their_mean_size": 37.0}}}, {"quantity": "the gap, in eV", "methods_and_checks": [{"for": ["n = 0"], "about": "DFT in VASP at 0 K, in small ordered cells, from structures that the learned potential PET-MAD proposed. Each functional has its own relaxations, but for the hybrids and any G₀W₀, which are on the r²SCAN+rVV10 structures. Of the checks against measurements that bear on such cells, HSE06 passed 1 and missed none, as the members' records say."}, {"for": ["n = 1 in 16 formula units, Ti₁₄DyTaO₃₂", "n = 1 in 8 formula units, Ti₆DyTaO₁₆"], "about": "DFT in VASP at 0 K, in small ordered cells, from structures that the learned potential PET-MAD proposed. Each functional has its own relaxations, but for the hybrids and any G₀W₀, which are on the r²SCAN+rVV10 structures. Of the checks against measurements that bear on such cells, HSE06 passed 1 and missed none, as the members' records say. A doped cell is one arrangement in one shape of cell, either of which can decide the sign of a change."}], "members": [{"member": "n = 0", "r²SCAN+rVV10": 2.55, "PBEsol": 2.14, "LDA": 2.11, "HSE06": 3.69, "dielectric-dependent hybrid": 3.5, "G₀W₀": 3.91}, {"member": "n = 1 in 16 formula units, Ti₁₄DyTaO₃₂", "note": "Its own record lists a doubt.", "r²SCAN+rVV10": 2.55, "PBEsol": 2.16, "LDA": 2.13, "HSE06": 3.69, "dielectric-dependent hybrid": 3.59}, {"member": "n = 1 in 8 formula units, Ti₆DyTaO₁₆", "note": "Its own record lists a doubt.", "r²SCAN+rVV10": 2.52, "PBEsol": 2.12, "LDA": 2.09, "HSE06": 3.66, "dielectric-dependent hybrid": 3.67}], "agreement": {"margin": 0.02, "all methods": {"on_each_member's_sign": {"agree": 3, "disagree": 0}, "on_each_pair's_order": {"agree": 0, "disagree": 2, "too_close_to_tell": 1}}, "PBEsol against r²SCAN+rVV10": {"on_each_member's_sign": {"agree": 3, "disagree": 0}, "on_each_pair's_order": {"agree": 1, "disagree": 0, "too_close_to_tell": 2}, "mean_difference": -0.4, "mean_absolute_difference_as_percent_of_the_mean_size": 15.7, "mean_absolute_difference_in_changes_between_members_as_percent_of_their_mean_size": null}, "LDA against r²SCAN+rVV10": {"on_each_member's_sign": {"agree": 3, "disagree": 0}, "on_each_pair's_order": {"agree": 1, "disagree": 0, "too_close_to_tell": 2}, "mean_difference": -0.43, "mean_absolute_difference_as_percent_of_the_mean_size": 16.9, "mean_absolute_difference_in_changes_between_members_as_percent_of_their_mean_size": null}, "HSE06 against r²SCAN+rVV10": {"on_each_member's_sign": {"agree": 3, "disagree": 0}, "on_each_pair's_order": {"agree": 2, "disagree": 0, "too_close_to_tell": 1}, "mean_difference": 1.14, "mean_absolute_difference_as_percent_of_the_mean_size": 44.9, "mean_absolute_difference_in_changes_between_members_as_percent_of_their_mean_size": null}, "dielectric-dependent hybrid against r²SCAN+rVV10": {"on_each_member's_sign": {"agree": 3, "disagree": 0}, "on_each_pair's_order": {"agree": 0, "disagree": 2, "too_close_to_tell": 1}, "mean_difference": 1.05, "mean_absolute_difference_as_percent_of_the_mean_size": 41.2, "mean_absolute_difference_in_changes_between_members_as_percent_of_their_mean_size": null}}}]}